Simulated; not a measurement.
{"formula": "RuP3O9", "space_group": "C2/c", "property": "phonon spectrum", "method": {"name": "harmonic phonons by finite displacements in r²SCAN", "program": "Our DFT code for the forces and phonopy 4.13 for the interpolation, with our own scripts for the force constants and sums", "known_error": "In our tests of r²SCAN, 11 of 136 crystals with a measured structure had an imaginary mode, and in 7 crystals whose lowest mode was at 20i to 73i cm⁻¹, VASP's lay within 9 cm⁻¹ of it."}, "notes": ["The force constants are from frozen waves at 6 distinct wavevectors, on a superlattice that is at least 13 Å across.", "The LO–TO splitting is from Born charges and ε∞ found by perturbation theory in our DFT code with PBEsol+U, on the crystal as relaxed in PBEsol+U, with a U of 3.5 eV on Ru, so the longitudinal modes and the highest frequency are less sure than the rest.", "The optical frequencies at Γ are without the shift of the longitudinal modes.", "The zone's boundary is listed only where a wave doubles the cell.", "The dispersion's lines are in the reciprocal axes of the conventional cell, and run from Γ up to the wave that doubles the primitive cell. A point with * is interpolated, which is least sure for the lowest branches, and can make a real mode imaginary. At ζ = 0 the longitudinal modes have their shift for that direction.", "A negative frequency is an imaginary one.", "Wavevectors q are in the reciprocal axes of the conventional cell.", "The remaining notes are on the crystal's structure and ground state.", "A real form can lie above another if it is made at high pressure or temperature. DFT can also misrank two forms, as r²SCAN puts rutile above anatase, and hcp Co above bcc.", "r²SCAN can choose the wrong magnetic order, or give one to a crystal that really has none."], "caution": "Some of these results are doubtful; see the notes after them.", "structure": {"cell": {"a": 13.214, "b": 6.513, "c": 9.399, "beta": 126.77}, "sites": [["Ru", "4c", 0.25, 0.25, 0], ["P", "4e", 0, 0.4512, 0.25], ["P", "8f", 0.1141, 0.0947, 0.1809], ["O", "4a", 0, 0, 0], ["O", "8f", 0.0574, 0.3095, 0.1791], ["O", "8f", 0.0999, 0.4304, 0.9105], ["O", "8f", 0.1358, 0.0244, 0.8333], ["O", "8f", 0.2259, 0.1272, 0.1816]], "relaxed_in": "r²SCAN", "starting_structure": "a calculated one from the Materials Project"}, "values": {"has_imaginary_modes": true, "most_imaginary_frequency_cm-1": -86, "most_imaginary_at": "q = (1/2, 1/2, 1/2)", "highest_frequency_cm-1": 1290, "optical_frequencies_at_gamma_cm-1": [-50, 46, 91, 108, 113, 143, 145, 147, 175, 177, 186, 196, 203, 204, 216, 224, 228, 266, 273, 287, 288, 290, 300, 310, 325, 329, 338, 344, 355, 355, 364, 384, 397, 400, 410, 420, 425, 432, 449, 460, 464, 483, 496, 530, 533, 553, 559, 562, 584, 586, 613, 647, 674, 696, 715, 746, 777, 979, 1013, 1041, 1044, 1052, 1056, 1138, 1148, 1148, 1154, 1165, 1175, 1181, 1183, 1189, 1194, 1210, 1287], "highest_longitudinal_frequency_at_gamma_cm-1": 1289, "frequencies_at_zone_boundary_cm-1": {"q = (1/2, 1/2, 1/2)": [-86, -62, 70, 83, 100, 101, 102, 116, 122, 144, 144, 149, 157, 189, 192, 198, 218, 225, 230, 239, 252, 257, 273, 276, 292, 306, 324, 329, 332, 337, 342, 352, 369, 373, 386, 402, 404, 412, 419, 431, 442, 445, 447, 472, 493, 499, 524, 537, 556, 562, 567, 580, 592, 609, 658, 660, 702, 711, 766, 768, 993, 993, 1039, 1051, 1077, 1112, 1144, 1152, 1154, 1158, 1159, 1164, 1179, 1184, 1189, 1201, 1275, 1282], "q = (1/2, 1/2, 0)": [-83, -36, 69, 72, 86, 99, 109, 113, 134, 135, 145, 162, 165, 169, 173, 199, 200, 227, 233, 241, 252, 264, 285, 287, 300, 310, 318, 325, 330, 337, 352, 355, 358, 361, 393, 396, 400, 419, 419, 426, 440, 442, 452, 475, 484, 506, 537, 539, 554, 555, 572, 576, 596, 605, 655, 671, 686, 715, 767, 768, 979, 1018, 1034, 1056, 1076, 1086, 1146, 1148, 1152, 1157, 1160, 1168, 1185, 1189, 1199, 1202, 1274, 1280], "q = (1, 0, 0)": [-58, -45, 34, 93, 94, 99, 104, 106, 117, 124, 135, 156, 166, 181, 198, 202, 207, 230, 232, 232, 250, 277, 285, 286, 298, 300, 302, 325, 329, 339, 353, 355, 358, 377, 385, 389, 410, 414, 415, 426, 434, 439, 456, 465, 494, 528, 528, 534, 550, 556, 570, 592, 602, 603, 654, 675, 691, 719, 743, 776, 979, 1029, 1033, 1044, 1068, 1098, 1135, 1141, 1154, 1154, 1165, 1168, 1179, 1195, 1198, 1208, 1284, 1290], "q = (0, 0, 1/2)": [-42, -42, 45, 45, 80, 80, 90, 90, 121, 121, 159, 159, 163, 163, 187, 187, 229, 229, 264, 264, 275, 275, 292, 292, 298, 298, 316, 316, 332, 332, 349, 349, 356, 356, 382, 382, 411, 411, 421, 421, 438, 438, 463, 463, 494, 494, 545, 545, 560, 560, 572, 572, 602, 602, 658, 658, 705, 705, 764, 764, 997, 997, 1043, 1043, 1079, 1079, 1137, 1137, 1156, 1156, 1168, 1168, 1187, 1187, 1203, 1203, 1286, 1286], "q = (1, 0, 1/2)": [-27, -27, 84, 84, 104, 104, 111, 111, 129, 129, 150, 150, 168, 168, 182, 182, 216, 216, 221, 221, 246, 246, 288, 288, 310, 310, 326, 326, 330, 330, 349, 349, 363, 363, 391, 391, 415, 415, 418, 418, 434, 434, 466, 466, 506, 506, 531, 531, 547, 547, 590, 590, 600, 600, 660, 660, 708, 708, 763, 763, 1002, 1002, 1045, 1045, 1062, 1062, 1141, 1141, 1154, 1154, 1164, 1164, 1190, 1190, 1208, 1208, 1283, 1283]}, "dispersion_cm-1": {"(ζ, 0, 0)": {"ζ = 0": [-50, 0, 0, 0, 46, 91, 108, 113, 143, 145, 147, 175, 177, 188, 196, 203, 204, 216, 224, 228, 266, 273, 287, 290, 297, 300, 310, 325, 329, 341, 344, 355, 355, 364, 394, 397, 400, 409, 420, 425, 432, 449, 464, 465, 483, 496, 533, 545, 553, 561, 562, 586, 598, 613, 647, 674, 696, 715, 747, 777, 980, 1013, 1041, 1044, 1052, 1094, 1138, 1148, 1148, 1163, 1165, 1181, 1182, 1189, 1194, 1210, 1287, 1289], "ζ = 1/2*": [-52, 26, 38, 67, 75, 87, 94, 121, 122, 148, 148, 156, 168, 176, 183, 192, 214, 221, 236, 244, 271, 273, 280, 285, 296, 296, 313, 320, 325, 337, 353, 355, 362, 369, 379, 394, 403, 416, 417, 426, 437, 441, 459, 470, 483, 508, 537, 542, 543, 555, 582, 583, 596, 607, 651, 674, 693, 717, 745, 776, 978, 1021, 1032, 1047, 1057, 1095, 1138, 1145, 1150, 1161, 1165, 1166, 1184, 1196, 1198, 1210, 1286, 1288], "ζ = 1": [-58, -45, 34, 93, 94, 99, 104, 106, 117, 124, 135, 156, 166, 181, 198, 202, 207, 230, 232, 232, 250, 277, 285, 286, 298, 300, 302, 325, 329, 339, 353, 355, 358, 377, 385, 389, 410, 414, 415, 426, 434, 439, 456, 465, 494, 528, 528, 534, 550, 556, 570, 592, 602, 603, 654, 675, 691, 719, 743, 776, 979, 1029, 1033, 1044, 1068, 1098, 1135, 1141, 1154, 1154, 1165, 1168, 1179, 1195, 1198, 1208, 1284, 1290]}, "(0, ζ, 0)": {"ζ = 0": [-50, 0, 0, 0, 48, 91, 108, 113, 143, 145, 147, 175, 177, 186, 196, 203, 204, 216, 224, 228, 266, 273, 287, 288, 290, 300, 321, 325, 329, 338, 347, 355, 355, 364, 384, 397, 401, 409, 423, 425, 432, 460, 464, 464, 496, 513, 530, 533, 554, 559, 561, 583, 586, 613, 647, 682, 696, 715, 746, 777, 979, 1038, 1041, 1052, 1056, 1109, 1138, 1148, 1154, 1155, 1175, 1178, 1181, 1183, 1189, 1210, 1259, 1287], "ζ = 1/2*": [-83, -37, 40, 87, 89, 95, 101, 127, 132, 138, 140, 152, 157, 180, 188, 206, 217, 225, 227, 236, 238, 273, 274, 285, 299, 311, 319, 326, 331, 336, 353, 355, 356, 369, 392, 398, 399, 416, 420, 425, 436, 447, 450, 476, 494, 507, 535, 537, 544, 559, 572, 583, 592, 608, 654, 673, 685, 715, 766, 768, 980, 1016, 1035, 1052, 1071, 1104, 1146, 1148, 1154, 1156, 1163, 1170, 1180, 1186, 1199, 1200, 1271, 1281], "ζ = 1": [-58, -45, 34, 93, 94, 99, 104, 106, 117, 124, 135, 156, 166, 181, 198, 202, 207, 230, 232, 232, 250, 277, 285, 286, 298, 300, 302, 325, 329, 339, 353, 355, 358, 377, 385, 389, 410, 414, 415, 426, 434, 439, 456, 465, 494, 528, 528, 534, 550, 556, 570, 592, 602, 603, 654, 675, 691, 719, 743, 776, 979, 1029, 1033, 1044, 1068, 1098, 1135, 1141, 1154, 1154, 1165, 1168, 1179, 1195, 1198, 1208, 1284, 1290]}, "(0, 0, ζ)": {"ζ = 0": [-50, 0, 0, 0, 46, 91, 109, 113, 143, 145, 148, 175, 177, 186, 196, 203, 204, 216, 224, 228, 266, 273, 287, 290, 300, 302, 310, 325, 329, 338, 344, 355, 355, 364, 395, 397, 400, 409, 420, 425, 432, 449, 464, 467, 483, 496, 533, 553, 558, 561, 561, 584, 586, 613, 647, 674, 696, 715, 748, 777, 991, 1013, 1041, 1044, 1052, 1089, 1138, 1148, 1148, 1164, 1165, 1176, 1181, 1189, 1194, 1210, 1285, 1287], "ζ = 1/4*": [-49, -5, 36, 45, 58, 68, 96, 114, 122, 147, 152, 159, 168, 174, 192, 196, 216, 223, 238, 246, 278, 284, 289, 290, 295, 306, 307, 320, 329, 337, 342, 351, 354, 367, 383, 394, 404, 412, 420, 425, 431, 446, 462, 465, 488, 496, 535, 555, 556, 561, 565, 579, 591, 610, 650, 669, 698, 712, 753, 773, 992, 1006, 1038, 1049, 1062, 1087, 1137, 1143, 1151, 1161, 1166, 1172, 1184, 1189, 1197, 1208, 1285, 1287], "ζ = 1/2": [-42, -42, 45, 45, 80, 80, 90, 90, 121, 121, 159, 159, 163, 163, 187, 187, 229, 229, 264, 264, 275, 275, 292, 292, 298, 298, 316, 316, 332, 332, 349, 349, 356, 356, 382, 382, 411, 411, 421, 421, 438, 438, 463, 463, 494, 494, 545, 545, 560, 560, 572, 572, 602, 602, 658, 658, 705, 705, 764, 764, 997, 997, 1043, 1043, 1079, 1079, 1137, 1137, 1156, 1156, 1168, 1168, 1187, 1187, 1203, 1203, 1286, 1286]}}, "density_of_states": {"bin_width_cm-1": 100, "percent_of_modes": [5, 12, 12, 14, 12, 10, 5, 4, 0, 1, 6, 12, 4], "percent_imaginary": 2.5}, "mean_frequency_cm-1": null, "zero_point_energy_meV_per_atom": null, "vibrational_entropy_J_per_K_mol_atoms": null, "isochoric_heat_capacity_J_per_K_mol_atoms": null}, "ground_state": {"method": "r²SCAN", "program": "our DFT code", "energy_above_hull_meV_per_atom": 16, "magnetic_order": "antiferromagnetic"}, "notes_on_the_results": {"notes": ["There are imaginary modes at 6 of the 6 wavevectors that were calculated. The lowest calculated mode is 86i cm⁻¹ at q = (1/2, 1/2, 1/2). It has 97% of its kinetic energy on O. O moves furthest. So the crystal would distort at 0 K, unless zero-point motion prevents it. Heat can make such a structure stable, which harmonic phonons can't show.", "The sums over the modes don't count as values, since they need every mode to be real. With every imaginary mode, which is 2.5% of all, taken as a real one of the same size, the sums over the zone give a mean frequency of 536 cm⁻¹, a zero-point energy of 99.7 meV per atom, and at 298 K an entropy of 15.6 and a heat capacity of 15.4 J/(K·mol of atoms). The lowest gap in the spectrum runs from 613 to 647 cm⁻¹.", "The forces are those of its calculated antiferromagnetic order at 0 K.", "The remaining notes are on the crystal's structure and ground state.", "The crystal lies 16 meV per atom above another structure of this formula, one from the Materials Project in space group P-1.", "Without a U, the gap in r²SCAN of a compound with moments on an open d shell can be several times too narrow.", "The ground state leaves out spin–orbit coupling, which is strong on Ru, and can change or remove the moments, and with them the order and any gap."]}, "run_times": {"this_property": ["Our DFT code, r²SCAN single point, 191 runs (spin-polarised): from 70 s (52 atoms, 96 k-points) to 6.9 min (104 atoms, 48 k-points) on 16 vCPUs, summing to 11 h.", "Our DFT code, PBEsol+U single point, 3 runs (52 atoms, spin-polarised): from 16 s (18 k-points) to 43 s (60 k-points) on 16 vCPUs (AMD EPYC), summing to 89 s.", "Our DFT code, PBEsol+U search for the lowest filling of the orbitals (52 atoms, 9 k-points, spin-polarised, light settings): 4.5 min on 4 vCPUs (AMD EPYC).", "Our DFT code, PBEsol+U relaxation (52 atoms, 18 k-points, spin-polarised, 6 steps): 34 s on 16 vCPUs (AMD EPYC).", "Our DFT code, PBEsol+U single point with band energies, 2 runs (52 atoms, 60 k-points, spin-polarised): 50 s (bands at 10 k-points) and 71 s (bands at 44 k-points) on 16 vCPUs.", "Our DFT code, PBEsol+U DFPT permittivity and Born charges with their ground state (52 atoms, 24 k-points, 32-point k-mesh for the field's response in a reduced basis, spin-polarised): 12 min on 16 vCPUs (AMD EPYC).", "phonopy, phonon spectrum and thermal properties from given force constants (26 atoms): 12 s on 4 vCPUs (AMD EPYC).", "phonopy, phonon density of states from given force constants (26 atoms): 5 s on 4 vCPUs (AMD EPYC).", "phonopy, phonon dispersion from given force constants (26 atoms): 2 s on 4 vCPUs (AMD EPYC).", "Together these used 187 vCPU-hours."]}}